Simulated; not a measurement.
{"formula": "Ba2AgIrO6", "space_group": "Fm-3m", "property": "magnetocrystalline anisotropy and orbital moments", "method": {"name": "r²SCAN with spin–orbit coupling, by second variation with a local stand-in for r²SCAN's exchange–correlation kernel in the spins' response", "program": "dft", "known_error": "On 20 ferromagnetic metals in our tests, given their measured structures and orders, it had the measured easy direction for 15 and the anisotropy constant within a factor of two for 10, but another order can reverse its sign."}, "notes": ["These values belong to the calculated collinear order, which may well not be the real one, and another order would have others.", "The finest k-mesh has 343 points, with 88 empty bands and a smearing of 0.1 eV.", "By its cubic symmetry the crystal has no anisotropy of second order.", "The remaining notes are on the crystal's structure and ground state.", "Without a U, r²SCAN can turn an insulating oxide or halide with moments into a metal.", "The magnetic orders were compared without spin–orbit coupling, which is strong on Ir, and can change which is lowest.", "r²SCAN can give a metal moments that are too large, or that the real one lacks, and can choose the wrong order."], "caution": "The crystal's structure or ground state is in some doubt; see the notes after the results.", "structure": {"cell": {"a": 8.321}, "sites": [["Ag", "4a", 0, 0, 0], ["Ba", "8c", 0.25, 0.25, 0.25], ["Ir", "4b", 0.5, 0.5, 0.5], ["O", "24e", 0.2685, 0, 0]], "relaxed_in": "r²SCAN", "starting_structure": "a calculated one from the Alexandria database"}, "values": {"anisotropy_constant_MJ_per_m3": null}, "ground_state": {"method": "r²SCAN", "program": "dft", "energy_above_hull_meV_per_atom": 40, "magnetic_order": "ferromagnetic", "kind_of_order_is_decided_in_this_method": false}, "notes_on_the_results": {"notes": ["None of the figures below is given as a value, since it is an oxide or a halide that comes out as a metal, which is often false and then spoils the anisotropy.", "Spin–orbit coupling is added to the collinear state by second variation. In r²SCAN the spin moments within atomic spheres are Ag 0.38, Ir 1.07, O 0.24 μB. The net spin moment gives μ₀M = 0.29 T.", "Orbital moments within atomic spheres, in second variation, with the spins along a, and positive where parallel to the atom's spin: Ag 0.043; Ba 0.003; Ir −0.076 μB.", "The remaining notes are on the crystal's structure and ground state.", "The magnetic order is undecided, since the lowest states are too close to rank with confidence.", "Spin–orbit coupling takes the ground state's density of states at the Fermi level from 0.56 to 0.30 per eV per atom. So large a change may come from a sharp peak, and is then unreliable."]}, "run_times": {"this_property": ["r²SCAN single point with force-theorem magnetic anisotropy (10 atoms, 7×7×7 k-mesh, spin-polarised): 36 s on 4 vCPUs (AMD EPYC)."]}}